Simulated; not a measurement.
{"formula": "EuAg2GeSe4", "space_group": "I222", "property": "electric field gradients and quadrupole couplings", "method": {"name": "r²SCAN+rVV10", "program": "dft", "known_error": "In our tests on 74 crystals, none a known magnet or with a U, 83 quadrupole couplings lay typically 10% from the measured ones, but small ones can be far off, and in four salts with nearly degenerate d orbitals Fe's Mössbauer splittings were mostly 1.6 to 3 times too large."}, "notes": ["The gradients are for atoms at rest. Vzz is the tensor's principal value of largest size. A coupling is the size of eQVzz/h, for the isotope's tabulated quadrupole moment Q (Stone, IAEA, INDC(NDS)-0833, 2021).", "Spin–orbit coupling is left out, which can move the gradients at and beside Eu. In our tests it moved some heavy elements' by next to nothing, and Bi's in Bi₂Se₃ by over half.", "We haven't compared a gradient at Eu with measurement, so the known error doesn't cover it.", "The gradients are those of the magnetic state, whose order, uneven filling of the orbitals or slight distortion can give a site a gradient or an asymmetry that the structure's symmetry forbids. Where it makes a site's atoms differ, the largest is given. An NQR line leaves out the hyperfine field of that order, which would split it.", "The remaining notes are on the crystal's structure and ground state.", "r²SCAN can make the volume of a compound of divalent Eu 5% too small.", "r²SCAN puts europium's filled 4f states too high, so the real gap may be much wider than r²SCAN's.", "r²SCAN+rVV10 can choose the wrong magnetic order, or give one to a crystal that really has none."], "caution": "Some of these results are doubtful; see the notes after them.", "values": {"sites": {"Ag": {"Vzz_1e21_V_per_m2": -10.4, "asymmetry": 1.0}, "Eu": {"Vzz_1e21_V_per_m2": -5.7, "asymmetry": 0.08, "Vzz_axis": "along c", "isotope": "151Eu", "quadrupole_coupling_size_MHz": 124, "highest_NQR_line_MHz": 37.3}, "Ge": {"Vzz_1e21_V_per_m2": 1.64, "asymmetry": 0.19, "isotope": "73Ge", "quadrupole_coupling_size_MHz": 7.78, "highest_NQR_line_MHz": 1.29}, "Se": {"Vzz_1e21_V_per_m2": 28.4, "asymmetry": 0.55}}}, "structure": {"cell": {"a": 7.131, "b": 7.131, "c": 7.742}, "sites": [["Ag", "4i", 0, 0, 0.3098], ["Eu", "2b", 0.5, 0, 0], ["Ge", "2d", 0, 0.5, 0], ["Se", "8k", 0.1927, 0.3048, 0.8288]], "relaxed_in": "r²SCAN+rVV10", "starting_structure": "a calculated one from the Alexandria database"}, "ground_state": {"method": "r²SCAN+rVV10", "program": "dft", "energy_above_hull_meV_per_atom": 6, "magnetic_order": "antiferromagnetic"}, "notes_on_the_results": {"notes": ["Where the asymmetry is near 1, Vzz's sign and axis say little."]}, "run_times": {"this_property": ["r²SCAN+rVV10 single point with electric field gradients (16 atoms, 96 k-points, spin-polarised): 22 s on 16 vCPUs (AMD EPYC)."]}}